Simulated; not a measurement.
{"formula": "SrRh2GeP", "space_group": "I4mm", "property": "plasma frequency and Fermi velocity", "method": {"name": "r²SCAN", "program": "The DFT code and BoltzTraP2 26.3.1", "known_error": "In our tests on 28 metals, its plasma frequencies missed the measured ones by 13% in the median and were mostly too high, most of all in the magnets Fe and FeSn, at 1.7 and 2.6 times the measured."}, "notes": ["BoltzTraP2 interpolated the bands from 187 irreducible k-points. The sums over the Fermi surface are at 300 K, without spin–orbit coupling. The plasma frequency is Drude's, unscreened. All electrons are taken to have one mean free path λ, which isn't calculated. Correlations that make electrons heavier are left out."], "values": {"plasma_frequency_eV": 3.82, "rms_fermi_velocity_1e5_m_per_s": 5.21, "resistivity_times_mean_free_path_1e-16_ohm_m2": 18.4, "lowest_plasma_frequency_eV": 3.5, "highest_plasma_frequency_eV": 3.98, "resistivity_times_mean_free_path_along_best_axis_1e-16_ohm_m2": 17.1, "resistivity_times_mean_free_path_along_worst_axis_1e-16_ohm_m2": 21.8}, "structure": {"cell": {"a": 4.009, "c": 11.915}, "sites": [["Sr", "2a", 0, 0, 0], ["Rh", "4b", 0, 0.5, 0.2364], ["Ge", "2a", 0, 0, 0.3555], ["P", "2a", 0, 0, 0.6382]], "relaxed_in": "r²SCAN", "starting_structure": "a calculated one from the Open Quantum Materials Database"}, "ground_state": {"method": "r²SCAN", "program": "dft", "energy_above_hull_meV_per_atom": 19, "magnetic_order": "none"}, "notes_on_the_results": {"notes": ["The plasma frequency is 3.98 eV in the ab plane and 3.50 along c, with a root mean square of 3.82. On their own k-mesh, these sums have 0.39 states per eV and atom at the Fermi level.", "The resistivity times λ is 17.1 × 10⁻¹⁶ Ω m² in the ab plane and 21.8 along c, with a harmonic mean of 18.4."]}, "run_times": {"this_property": ["r²SCAN single point with band energies, 3 runs (5 atoms, 512 k-points): from 15 s (bands at 87 k-points) to 31 s (bands at 320 k-points) on 4 vCPUs (AMD EPYC), summing to 66 s.", "BoltzTraP2, band interpolation and Boltzmann transport, 2 runs (5 atoms, 7 bands): 8 s (87 irreducible k-points) and 10 s (187 irreducible k-points) on 4 vCPUs (AMD EPYC).", "Together these used 5.6 vCPU-minutes."]}}